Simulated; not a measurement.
{"formula": "K2CuBr5", "space_group": "I4mm", "property": "Bader charges", "method": {"name": "r²SCAN+rVV10, with Bader's analysis of the density", "program": "our DFT code", "known_error": "In our tests on over 100 crystals, our DFT code's and VASP's mean charges of an element differed by 0.01 e in the median, and by about 0.3 e at most, in perchlorates, where our DFT code's match a calculation with all the electrons."}, "notes": ["A Bader charge is not an oxidation state: in a salt it's usually smaller, and in an alloy it also counts how the atoms share the space.", "Our own script averages the atoms' charges, and gives any maximum of the density on a bond between two like atoms of a non-metal or metalloid to those atoms."], "caution": "The crystal's structure or ground state is in some doubt; see the notes after the results.", "values": {"mean_charges_e": {"K": 0.86, "Cu": 0.77, "Br": -0.5}, "mean_basin_volumes_Å3": {"K": 22.0, "Cu": 12.7, "Br": 35.8}}, "structure": {"cell": {"a": 7.541, "c": 8.609}, "sites": [["K", "4b", 0, 0.5, 0], ["Cu", "2a", 0, 0, 0.2164], ["Br", "2a", 0, 0, 0.9092], ["Br", "8c", 0.2215, 0.2215, 0.253]], "relaxed_in": "r²SCAN+rVV10", "starting_structure": "a calculated one from the Alexandria database"}, "ground_state": {"method": "r²SCAN+rVV10", "program": "our DFT code", "energy_above_hull_meV_per_atom": 42, "magnetic_order": "none"}, "notes_on_the_results": {"notes": ["The basins leave out 4% of the cell, where the density is under 0.001 electrons per bohr³.", "The remaining notes are on the crystal's structure and ground state.", "In r²SCAN+rVV10, a gap as narrow as this crystal's is often half the real one, or less."]}, "run_times": {"this_property": ["Our DFT code, r²SCAN+rVV10 single point with Bader charges (8 atoms, 192 k-points): 33 s on 4 vCPUs (Intel Xeon)."]}}